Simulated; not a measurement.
{"material": "amorphous SiZrO₄ on monolayer WSe₂", "family": "amorphous insulators on monolayer channels", "design": {"channel": "WSe2", "host": "Si", "guest": "Zr", "share": 0.5, "nitrogen": 0}, "what": "one cell of amorphous SiZrO₄", "formula": "Zr18O72Si18", "method": "Quenched from the melt with the learned potential PET-MAD, which also gave the vibrations, and relaxed with its cell in r²SCAN (our DFT code). The gap with vibrations is from one snapshot, so its difference from the gap at rest is noisy. A gap is at Γ. It passes over one filled level for every 20 anions, and up to as many empty ones that are spread over fewer than ten atoms. The optical permittivity is from r²SCAN in VASP.", "check_against_measurements": {"summary": "This method failed its check, against 20 barriers for holes by photoemission on MoS₂ and WS₂ of one or more layers. A change of insulator was 1.31 eV off (root mean square), where 0.5 was allowed and predicting no change gives 1.28. The values were 1.0 eV off, and the worst, one each of TiO₂ and ZnO, 2.5 eV. Three changes of channel on silica were 0.95 eV off, against 0.57. Six conduction edges by internal photoemission were from 0.4 eV too low to 1.4 eV too high. These figures are from before hydrogen was tethered to the anions in the melt. The channel's gap, which the barrier for electrons subtracts, is unchecked, as are the density, the permittivity and the bonds.", "properties": {}}, "caveats": ["By our own rule, a cell is partly crystallised if its cations' strongest Bragg peak is over half a perfect crystal's. Glassy ones have 0.15 to 0.4 of it, and some lie between.", "The hybrid's gaps of these glasses can miss those of real films by about 2 eV either way. Silica's is 9.9 eV against a measured 8.9 (Afanas'ev and Stesmans, 2000)."], "quench_ps": 13.8, "partly_crystallised": false, "density_g_cm3": 3.43, "optical_permittivity_zz": 2.902, "gap_ev": {"r2scan": 4.677, "hse06": 5.825, "dielectric_dependent_pbe0": 7.557, "dielectric_dependent_pbe0_with_vibrations": 7.346}, "cations": {"Si": {"anions_around": 4.0, "median_bond_angstrom": 1.625}, "Zr": {"anions_around": 5.944, "median_bond_angstrom": 2.101}}, "largest_force_left_ev_angstrom": 0.059, "structure_from_learned_potential": {"lattice_angstrom": [[11.76, 0.0, 0.0], [0.0, 11.76, 0.0], [0.0, 0.0, 11.76]], "sites_fractional": [["Zr", 0.514, 0.9166, 0.1074], ["O", 0.0103, 0.8006, 0.3015], ["O", 0.448, 0.0449, 0.9929], ["Zr", 0.1412, 0.3962, 0.6364], ["Si", 0.7538, 0.6556, 0.0074], ["Zr", 0.6295, 0.6244, 0.2739], ["O", 0.6668, 0.6263, 0.1086], ["Zr", 0.3315, 0.808, 0.5839], ["Si", 0.2898, 0.1588, 0.5116], ["O", 0.3986, 0.259, 0.8], ["Si", 0.7623, 0.219, 0.8938], ["O", 0.7691, 0.9556, 0.6976], ["O", 0.8633, 0.1443, 0.8272], ["Si", 0.9889, 0.0343, 0.0421], ["Si", 0.0956, 0.9737, 0.5664], ["Si", 0.4833, 0.0511, 0.6405], ["Zr", 0.4299, 0.3459, 0.6235], ["O", 0.594, 0.6108, 0.475], ["Si", 0.3962, 0.7522, 0.3057], ["O", 0.5216, 0.0589, 0.7737], ["O", 0.118, 0.5523, 0.5831], ["O", 0.825, 0.3104, 0.4254], ["O", 0.348, 0.1392, 0.3905], ["Zr", 0.1621, 0.2283, 0.0986], ["O", 0.0032, 0.4409, 0.3821], ["O", 0.9818, 0.9419, 0.94], ["Si", 0.6429, 0.3651, 0.71], ["O", 0.7629, 0.4311, 0.722], ["O", 0.409, 0.1587, 0.5922], ["O", 0.0608, 0.4394, 0.7978], ["O", 0.8875, 0.3815, 0.1985], ["O", 0.836, 0.512, 0.5138], ["O", 0.4245, 0.9933, 0.2269], ["O", 0.3865, 0.6417, 0.577], ["Zr", 0.9964, 0.2813, 0.8667], ["O", 0.7286, 0.8433, 0.5098], ["O", 0.6472, 0.4573, 0.2792], ["O", 0.3894, 0.8216, 0.4256], ["O", 0.0832, 0.3722, 0.9912], ["Si", 0.4594, 0.576, 0.477], ["O", 0.9153, 0.5953, 0.7324], ["O", 0.1096, 0.3382, 0.2148], ["O", 0.6557, 0.2716, 0.8161], ["O", 0.1672, 0.6822, 0.7781], ["Zr", 0.7516, 0.3259, 0.2782], ["O", 0.8451, 0.3199, 0.9362], ["O", 0.6655, 0.9672, 0.1321], ["O", 0.8667, 0.0598, 0.0959], ["O", 0.8744, 0.6782, 0.0722], ["Si", 0.0039, 0.6405, 0.0886], ["O", 0.2321, 0.8676, 0.9271], ["O", 0.8142, 0.9728, 0.2964], ["Si", 0.9122, 0.4018, 0.4814], ["O", 0.2768, 0.1537, 0.1871], ["O", 0.0871, 0.006, 0.1316], ["Zr", 0.5157, 0.1652, 0.9032], ["O", 0.4806, 0.611, 0.8624], ["O", 0.5319, 0.4443, 0.7262], ["O", 0.219, 0.9756, 0.3161], ["O", 0.5097, 0.7738, 0.2253], ["O", 0.2737, 0.2444, 0.9726], ["O", 0.7632, 0.6949, 0.3488], ["Si", 0.3182, 0.0622, 0.2796], ["O", 0.491, 0.8435, 0.9449], ["O", 0.2812, 0.7614, 0.234], ["O", 0.4376, 0.4431, 0.486], ["O", 0.9851, 0.3462, 0.5845], ["O", 0.2528, 0.2872, 0.544], ["Zr", 0.0956, 0.7817, 0.9008], ["Zr", 0.3674, 0.9293, 0.8493], ["Zr", 0.7558, 0.6568, 0.5266], ["Zr", 0.3346, 0.5939, 0.7845], ["O", 0.3021, 0.4502, 0.6948], ["O", 0.919, 0.7349, 0.5305], ["Si", 0.0095, 0.4267, 0.2453], ["Zr", 0.577, 0.7396, 0.8259], ["O", 0.6746, 0.1506, 0.974], ["Si", 0.7647, 0.0444, 0.1905], ["O", 0.7095, 0.7627, 0.9334], ["Si", 0.6703, 0.9119, 0.6123], ["O", 0.5992, 0.2887, 0.6057], ["O", 0.0805, 0.7562, 0.0814], ["O", 0.0371, 0.157, 0.988], ["Si", 0.2723, 0.2088, 0.8391], ["O", 0.0434, 0.5943, 0.9605], ["O", 0.3832, 0.9567, 0.6496], ["Si", 0.7908, 0.5579, 0.7723], ["O", 0.0389, 0.0221, 0.6832], ["O", 0.1951, 0.0657, 0.5384], ["O", 0.4294, 0.6194, 0.345], ["O", 0.2499, 0.5187, 0.9168], ["O", 0.1587, 0.8462, 0.5847], ["O", 0.7177, 0.169, 0.2251], ["O", 0.7717, 0.5569, 0.9096], ["Zr", 0.032, 0.6818, 0.6486], ["O", 0.704, 0.647, 0.7087], ["O", 0.1571, 0.2515, 0.7736], ["O", 0.9841, 0.8128, 0.7705], ["Zr", 0.9132, 0.9722, 0.7767], ["Zr", 0.8838, 0.8572, 0.3972], ["Si", 0.1191, 0.4846, 0.9166], ["O", 0.5914, 0.0178, 0.5646], ["O", 0.2804, 0.0734, 0.8249], ["O", 0.9936, 0.9614, 0.4771], ["O", 0.5811, 0.8343, 0.6824], ["O", 0.3723, 0.7736, 0.7561], ["O", 0.0338, 0.5516, 0.1861], ["Zr", 0.1396, 0.8603, 0.2224]]}, "structure_after_r2scan": {"lattice_angstrom": [[11.377, 0.058, 0.161], [0.058, 11.897, 0.107], [0.161, 0.107, 11.804]], "sites_fractional": [["Zr", 0.5199, 0.9139, 0.1069], ["O", 0.0208, 0.8111, 0.2922], ["O", 0.4308, 0.0342, 0.9965], ["Zr", 0.1349, 0.4011, 0.6304], ["Si", 0.7597, 0.6592, 0.0035], ["Zr", 0.6398, 0.63, 0.2734], ["O", 0.6684, 0.6314, 0.1061], ["Zr", 0.3524, 0.8108, 0.5968], ["Si", 0.2902, 0.1597, 0.5081], ["O", 0.3883, 0.2549, 0.7817], ["Si", 0.7421, 0.2175, 0.902], ["O", 0.754, 0.9273, 0.7126], ["O", 0.841, 0.1397, 0.8311], ["Si", 0.9879, 0.0417, 0.0339], ["Si", 0.0975, 0.9714, 0.5716], ["Si", 0.484, 0.0573, 0.6507], ["Zr", 0.4242, 0.3444, 0.616], ["O", 0.5973, 0.6186, 0.4697], ["Si", 0.4027, 0.7608, 0.312], ["O", 0.5188, 0.0665, 0.7828], ["O", 0.117, 0.5549, 0.5733], ["O", 0.8131, 0.3064, 0.4294], ["O", 0.3497, 0.1432, 0.3856], ["Zr", 0.1625, 0.2163, 0.0924], ["O", 0.0044, 0.424, 0.3833], ["O", 0.9716, 0.9403, 0.9475], ["Si", 0.631, 0.3747, 0.7235], ["O", 0.7563, 0.4362, 0.7318], ["O", 0.4121, 0.1583, 0.586], ["O", 0.0588, 0.4402, 0.7974], ["O", 0.88, 0.3776, 0.2038], ["O", 0.8314, 0.5082, 0.5109], ["O", 0.4369, 0.9969, 0.2291], ["O", 0.3923, 0.6403, 0.5857], ["Zr", 0.9837, 0.2845, 0.8626], ["O", 0.7342, 0.8473, 0.5055], ["O", 0.6433, 0.4639, 0.283], ["O", 0.3927, 0.8265, 0.4314], ["O", 0.0863, 0.362, 0.9856], ["Si", 0.4605, 0.5796, 0.4772], ["O", 0.9198, 0.5967, 0.7233], ["O", 0.1059, 0.3228, 0.2088], ["O", 0.6345, 0.2828, 0.8309], ["O", 0.175, 0.6746, 0.7777], ["Zr", 0.7383, 0.3238, 0.2839], ["O", 0.8308, 0.3131, 0.9435], ["O", 0.6748, 0.9669, 0.1277], ["O", 0.8699, 0.0779, 0.1006], ["O", 0.8828, 0.6765, 0.0688], ["Si", 0.0133, 0.6324, 0.0928], ["O", 0.2259, 0.8648, 0.9338], ["O", 0.817, 0.9784, 0.2964], ["Si", 0.9043, 0.3937, 0.4829], ["O", 0.2934, 0.1624, 0.1785], ["O", 0.0978, 0.0257, 0.1175], ["Zr", 0.4857, 0.1701, 0.9151], ["O", 0.5006, 0.6123, 0.8675], ["O", 0.5123, 0.453, 0.7287], ["O", 0.2174, 0.9863, 0.3039], ["O", 0.525, 0.7785, 0.2355], ["O", 0.2855, 0.2343, 0.9621], ["O", 0.7767, 0.6973, 0.3471], ["Si", 0.3251, 0.0693, 0.2742], ["O", 0.4984, 0.8454, 0.9451], ["O", 0.2959, 0.7787, 0.2279], ["O", 0.4419, 0.4476, 0.4827], ["O", 0.9733, 0.3433, 0.5911], ["O", 0.2502, 0.287, 0.5392], ["Zr", 0.097, 0.7677, 0.8998], ["Zr", 0.3645, 0.9294, 0.8575], ["Zr", 0.7641, 0.6577, 0.5243], ["Zr", 0.3578, 0.5806, 0.78], ["O", 0.2953, 0.4482, 0.6866], ["O", 0.9283, 0.7345, 0.5248], ["Si", 0.0081, 0.415, 0.2462], ["Zr", 0.5806, 0.7463, 0.8207], ["O", 0.6477, 0.1545, 0.985], ["Si", 0.7629, 0.05, 0.1928], ["O", 0.7202, 0.7655, 0.9266], ["Si", 0.6659, 0.9054, 0.6092], ["O", 0.6, 0.3003, 0.6165], ["O", 0.0925, 0.7455, 0.0839], ["O", 0.0377, 0.1567, 0.9685], ["Si", 0.2614, 0.2043, 0.828], ["O", 0.0567, 0.585, 0.9658], ["O", 0.3825, 0.962, 0.6627], ["Si", 0.7929, 0.5617, 0.7721], ["O", 0.028, 0.016, 0.6854], ["O", 0.1964, 0.0654, 0.5403], ["O", 0.4205, 0.6267, 0.3505], ["O", 0.2635, 0.5025, 0.907], ["O", 0.1677, 0.8478, 0.5943], ["O", 0.7048, 0.1685, 0.2307], ["O", 0.7807, 0.56, 0.9095], ["Zr", 0.0435, 0.6876, 0.6444], ["O", 0.7046, 0.6502, 0.7068], ["O", 0.1454, 0.2495, 0.766], ["O", 0.9838, 0.8094, 0.7767], ["Zr", 0.9016, 0.9652, 0.7861], ["Zr", 0.8903, 0.8617, 0.3943], ["Si", 0.1267, 0.4748, 0.9129], ["O", 0.5972, 0.0222, 0.5741], ["O", 0.2696, 0.0703, 0.8249], ["O", 0.9994, 0.9581, 0.4783], ["O", 0.5629, 0.8217, 0.6569], ["O", 0.3802, 0.7688, 0.7688], ["O", 0.0353, 0.541, 0.1902], ["Zr", 0.1487, 0.8713, 0.2057]]}, "run_times": ["r²SCAN and HSE06 on the channel in our DFT code, 2 runs (3 to 12 atoms): 24 to 45 s each on 16 vCPUs (AMD EPYC, Intel Xeon).", "melt, quench and vibrations of the glass with PET-MAD, 6 runs (108 atoms): 3,154 to 3,234 s each on 4 vCPUs (AMD EPYC).", "r²SCAN relaxation of the glass in our DFT code, 6 runs (108 atoms): 109 to 678 s each on 16 vCPUs (AMD EPYC, Intel Xeon).", "levels of the glass in our DFT code, once with HSE06 and twice with dielectric-dependent PBE0, 6 runs (108 atoms): 219 to 726 s each on 16 vCPUs (AMD EPYC, Intel Xeon).", "melt and quench of the film with PET-MAD, 16 runs (138 atoms): 2,340 to 4,537 s each on 4 vCPUs (AMD EPYC).", "relaxation of the sheet on the film with PET-MAD and D3, 16 runs (174 atoms): 453 to 1,020 s each on 4 vCPUs (AMD EPYC).", "r²SCAN+rVV10 relaxation of the stack in our DFT code, 15 runs (174 atoms): 90 to 253 s each on 16 vCPUs (AMD EPYC, Intel Xeon).", "r²SCAN+rVV10 relaxation of the stack in our DFT code, with no result as it stopped with an error, 2 runs: 234 to 244 s each on 16 vCPUs (AMD EPYC)."]}